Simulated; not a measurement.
{"formula": "Ba4LaNb3O12", "space_group": "Fmm2", "property": "band gap", "method": {"name": "HSE06, without phonons or spin–orbit coupling", "program": "dft", "known_error": "In our tests HSE06 left no gap in two magnets that are measured to have one of about 1 eV or more."}, "notes": ["The calculation keeps the crystal's symmetry, so it could miss a gap that needs orbitals or charges to order, or atoms to pair.", "Spin–orbit coupling, which is left out, can open a gap in a partly filled 4d or 5d shell.", "An atomic sphere holds only a third to three quarters of a 4d or 5d ion's spin.", "The remaining notes are on the crystal's structure and ground state.", "Without a U, r²SCAN can turn an insulating oxide or halide with moments into a metal.", "r²SCAN can give a metal moments that are too large, or that the real one lacks, and can choose the wrong order."], "values": {"band_gap_eV": 0.0, "sizes_of_the_largest_moments_within_atomic_spheres_μB": {"Nb": 0.39}}, "structure": {"cell": {"a": 8.377, "b": 12.034, "c": 12.065}, "sites": [["Ba", "8b", 0.25, 0.25, 0], ["Ba", "8d", 0.2487, 0, 0.2449], ["La", "4a", 0, 0, 0.9978], ["Nb", "4a", 0, 0, 0.4933], ["Nb", "8c", 0, 0.2491, 0.7479], ["O", "8b", 0.25, 0.25, 0.2505], ["O", "8c", 0, 0.1231, 0.3747], ["O", "8c", 0, 0.1305, 0.1394], ["O", "8c", 0, 0.133, 0.6298], ["O", "8c", 0, 0.1407, 0.8694], ["O", "8d", 0.227, 0, 0.5166]], "relaxed_in": "r²SCAN", "starting_structure": "a calculated one from the Alexandria database"}, "ground_state": {"method": "r²SCAN", "program": "dft", "energy_above_hull_meV_per_atom": 71, "band_gap_eV": 0.0, "magnetic_order": "antiferromagnetic"}, "notes_on_the_results": {"notes": ["The remaining notes are on the crystal's structure and ground state.", "The crystal's relaxation began in space group Im-3m with 20 atoms in the primitive cell, and didn't keep that symmetry.", "The ground state's Fermi level lies about 0.5 eV above a gap of about 3.0 eV, with 4 electrons between them for every 40 atoms."]}, "run_times": {"this_property": ["HSE06 single point with band energies, 2 runs (40 atoms, 32 k-points, bands at 5 k-points, spin-polarised): 2.1 to 4.7 min each on 32 vCPUs.", "PBEsol+U single point, 2 runs (40 atoms, 4 k-points, spin-polarised): 17 to 27 s each on 4 vCPUs (AMD EPYC).", "PBEsol+U search for the lowest filling of the orbitals (40 atoms, 4 k-points, spin-polarised, light settings): 3.7 min on 4 vCPUs (AMD EPYC).", "Together these used 3.9 vCPU-hours."]}}